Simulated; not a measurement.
{"formula": "Y6PtZn5", "space_group": "Cmmm", "property": "plasma frequency and Fermi velocity", "method": {"name": "r²SCAN", "program": "The DFT code and BoltzTraP2 26.3.1", "known_error": "In our tests on 28 metals, its plasma frequencies missed the measured ones by 13% in the median and were mostly too high, most of all in the magnets Fe and FeSn, at 1.7 and 2.6 times the measured."}, "notes": ["BoltzTraP2 interpolated the bands from 2290 irreducible k-points. The sums over the Fermi surface are at 300 K, without spin–orbit coupling. The plasma frequency is Drude's, unscreened. All electrons are taken to have one mean free path λ, which isn't calculated. Correlations that make electrons heavier are left out."], "structure": {"cell": {"a": 5.015, "b": 15.05, "c": 7.083}, "sites": [["Y", "4k", 0, 0, 0.2435], ["Y", "8n", 0, 0.3367, 0.2476], ["Pt", "2b", 0.5, 0, 0], ["Zn", "2c", 0.5, 0, 0.5], ["Zn", "4i", 0, 0.1744, 0], ["Zn", "4j", 0, 0.1687, 0.5]], "relaxed_in": "r²SCAN", "starting_structure": "a calculated one from the Alexandria database"}, "values": {"plasma_frequency_eV": 3.19, "rms_fermi_velocity_1e5_m_per_s": 3.52, "resistivity_times_mean_free_path_1e-16_ohm_m2": 18.3, "lowest_plasma_frequency_eV": 2.84, "highest_plasma_frequency_eV": 3.7, "resistivity_times_mean_free_path_along_best_axis_1e-16_ohm_m2": 14.2, "resistivity_times_mean_free_path_along_worst_axis_1e-16_ohm_m2": 21.7}, "ground_state": {"method": "r²SCAN", "program": "dft", "energy_above_hull_meV_per_atom": 4, "magnetic_order": "none"}, "notes_on_the_results": {"notes": ["The plasma frequency is 3.70 eV along a, 2.96 along c and 2.84 along b, with a root mean square of 3.19. On their own k-mesh, these sums have 0.70 states per eV and atom at the Fermi level.", "The resistivity times λ is 14.2 × 10⁻¹⁶ Ω m² along a, 20.8 along c and 21.7 along b, with a harmonic mean of 18.3."]}, "run_times": {"this_property": ["r²SCAN single point with band energies, 10 runs (12 atoms, 162 k-points): from 10 s (bands at 60 k-points) to 42 s (bands at 1,145 k-points) on 16 vCPUs (AMD EPYC), summing to 3.9 min.", "BoltzTraP2, band interpolation and Boltzmann transport, 5 runs (12 atoms, 7 bands): from 2 s (60 irreducible k-points) to 29 s (2,290 irreducible k-points) on 4 vCPUs (AMD EPYC), summing to 42 s.", "Together these used 66 vCPU-minutes."]}}